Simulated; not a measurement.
{"formula": "Na2Li5Sn4", "space_group": "R-3m", "property": "orbital make-up of the electronic states", "method": {"name": "r²SCAN, with Löwdin's projections of the states", "program": "our DFT code", "known_error": "In our tests on 61 crystals, our DFT code and VASP agreed within 0.05 eV on a centre and 1 point on a share nine times in ten, but another choice of orbitals often changes a share by 10 to 60% of itself, and typically moves a centre by 0.1 eV, or by 0.3 for an early metal's d and 0.7 for a metal's p."}, "notes": ["Our DFT code projects the states on free atoms' orbitals, made orthogonal by Löwdin's method, and our own script averages over energy, so counts and shares are approximate.", "A shell's centre is the mean energy of the middle 80% of its filled states, over all its element's atoms, and its marks are the means around their 10% and 90% points. Its count includes its share of the bonds, so a formally empty shell has one too.", "Energies are from the Fermi level, and states are counted down to −17 eV. A shell may have gaps between its marks, so its centre is a mean and needn't be a level. Weight in a distant band can pull a mark far out, and the centre too.", "Densities of states are of both spins, and are converged to about 5%, except beside narrow peaks and in dips. Those at the Fermi level are averaged over about 0.1 eV, so beside a steep edge they take in its tail.", "The rest of the states lies in shells that aren't named, such as most elements' outer s, or in no orbital, as between the atoms. Most metals' empty p shells aren't projected on, so their neighbours' counts and shares take in part of that weight.", "These states are calculated without spin–orbit coupling, which would split Sn 5p."], "caution": "The crystal's structure or ground state is in some doubt; see the notes after the results.", "values": {"filled_shells": {"Sn 5s": {"electrons_per_atom": 1.6, "centre_eV": -7.07, "lower_mark_eV": -9.1, "upper_mark_eV": -3.6}, "Sn 5p": {"electrons_per_atom": 3.3, "centre_eV": -1.95, "lower_mark_eV": -4.9, "upper_mark_eV": -0.6}}, "states_at_the_fermi_level_per_eV_per_atom": 0.2, "mean_states_per_eV_per_atom_in_ranges_from_the_fermi_level": {"−1.5 to 0 eV": 0.38, "−0.3 to 0 eV": 0.2, "0 to 0.3 eV": 0.2, "0 to 1.5 eV": 0.25}, "shares_at_the_fermi_level_percent": {"Sn 5p": 76, "Sn 5s": 9, "the rest": 16}, "states_at_the_fermi_level_per_eV_per_atom_of_its_element": {"Sn 5s": 0.048, "Sn 5p": 0.43}}, "structure": {"cell": {"a": 4.922, "c": 73.059}, "sites": [["Na", "6c", 0, 0, 0.0462], ["Na", "6c", 0, 0, 0.244], ["Li", "6c", 0, 0, 0.2018], ["Li", "6c", 0, 0, 0.2852], ["Li", "6c", 0, 0, 0.323], ["Li", "6c", 0, 0, 0.4399], ["Li", "6c", 0, 0, 0.477], ["Sn", "6c", 0, 0, 0.1198], ["Sn", "6c", 0, 0, 0.1594], ["Sn", "6c", 0, 0, 0.3616], ["Sn", "6c", 0, 0, 0.3996]], "relaxed_in": "r²SCAN", "starting_structure": "a measured one from the Crystallography Open Database"}, "ground_state": {"method": "r²SCAN", "program": "our DFT code", "energy_above_hull_meV_per_atom": 88, "magnetic_order": "none"}, "notes_on_the_results": {"notes": ["Within 1.5 eV of the Fermi level the density of states, per eV and atom and averaged over about 0.1 eV, is highest (0.53) at −1.05 eV. Within 1.5 eV of the Fermi level it is lowest (0.16) at +0.55 eV.", "The remaining notes are on the crystal's structure and ground state.", "The crystal's relaxation moved far from the starting structure.", "Its volume ends 11% larger than in the measured structure from which it began, which is beyond the usual error."]}, "run_times": {"this_property": ["Our DFT code, r²SCAN single point with density of states (22 atoms, 8×8×8 k-mesh, 16×16×16 k-mesh for the density of states): 2.7 min on 16 vCPUs (AMD EPYC)."]}}